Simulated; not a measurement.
{"formula": "Na6CuF8", "space_group": "I4/mmm", "property": "relaxed structure and formation energy", "method": {"name": "r²SCAN", "program": "dft", "known_error": "On oxides and halides in our tests, it missed measured formation enthalpies by 0.07 eV per atom and volumes by 1% on average. Its competing phases and elements may have used any of our builds. Put on one zero, their energies agreed within 0.13 meV per atom in nine of ten, but about one magnetic run in fifty ended in another state."}, "notes": ["A learned potential took the relaxation's first steps, and DFT finished it. No distortion of lower symmetry was looked for, except any that an order of spins or orbitals brings, so the crystal may be unstable against one.", "The hull is built from a list of measured and predicted phases of these elements, in the same method. Most of those were relaxed by a learned potential and then loosely by DFT, which in a few left the potential's cell as it was.", "In our tests the cohesive energies of 22 transition metals missed by 0.4 eV per atom on average, and a compound carries its elements' errors in proportion.", "A label such as Na1 counts that element's sites, in the structure's order.", "The formation energy is relative to bcc Na, fcc Cu and F₂ molecules.", "r²SCAN can choose the wrong magnetic order, or give one to a crystal that really has none."], "caution": "Some of these results are doubtful; see the notes after them.", "values": {"formation_energy_eV_per_atom": -2.733, "energy_above_hull_meV_per_atom": 14, "cohesive_energy_eV_per_atom": 3.89, "band_gap_eV": 1.19, "gap_is_direct": false, "least_direct_gap_eV": 1.23, "density_g_per_cm3": 3.06, "volume_Å3_per_atom": 12.78, "magnetic_order": "ferromagnetic", "kind_of_order_is_decided_in_this_method": false, "net_moment_μB_per_formula_unit": 1.0, "dimensions_of_bonding": 3, "is_polar": false, "nearest_neighbours_Å": {"Cu–F": 1.94, "Na–F": 2.28}, "neighbours": {"Na1": "6 F (4 at 2.30 and 2 at 2.31 Å) [NaF₆ octahedron, angles 73 to 107°]", "Na2": "6 F (4 at 2.28 and 2 at 2.34 Å) [NaF₆ octahedron, angles 80 to 100°]", "Cu": "6 F (4 at 1.94 and 2 at 2.25 Å) [CuF₆ octahedron, uneven bonds]", "F1": "6 Na (4 at 2.28 and 2 at 2.31 Å)", "F2": "1 Cu at 2.25 Å and 4 Na at 2.28 Å", "F3": "1 Cu at 1.94 Å and 4 Na (2 at 2.30 and 2 at 2.34 Å)"}, "shortest_distances_of_other_pairs_Å": {"Na–Na": 3.22, "Na–Cu": 3.22}, "lowest_mixture_of_other_formulas": [{"formula": "NaF", "space_group": "Fm-3m", "share_of_atoms": 0.533, "formation_energy_eV_per_atom": -2.951, "structure_is_from": "the Materials Project"}, {"formula": "Na2CuF4", "space_group": "P2_1/c", "share_of_atoms": 0.467, "formation_energy_eV_per_atom": -2.513, "structure_is_from": "the Materials Project"}], "energy_above_that_mixture_meV_per_atom": 14}, "structure": {"cell": {"a": 6.439, "c": 9.248}, "sites": [["Na", "4c", 0, 0.5, 0], ["Na", "8f", 0.25, 0.25, 0.25], ["Cu", "2a", 0, 0, 0], ["F", "4d", 0, 0.5, 0.25], ["F", "4e", 0, 0, 0.243], ["F", "8h", 0.213, 0.213, 0]], "relaxed_in": "r²SCAN", "before_relaxation": {"source": "a calculated one, made by putting other elements into a structure from the Materials Project or the Crystallography Open Database and relaxing it with the learned potential PET-OMat", "space_group": "Fm-3m", "cell": {"a": 9.329}, "sites": [["Na", "24d", 0, 0.25, 0.25], ["Cu", "4a", 0, 0, 0], ["F", "8c", 0.25, 0.25, 0.25], ["F", "24e", 0.2211, 0, 0]]}}, "notes_on_the_results": {"notes": ["The crystal's relaxation began in space group Fm-3m with 15 atoms in the primitive cell, and didn't keep that symmetry.", "Through its 6 F, each Na shares edges with 8 Na and 2 Cu, and corners with 6 Na (Na–F–Na 163 to 180°). Through its 6 F, Cu shares edges with 12 Na.", "No other structure of this formula was found to lie lower.", "The magnetic order is undecided, since the lowest states are too close to rank with confidence.", "The band gap is indirect, from Γ to the zone-boundary point k = (0.5, 0.5, 0.5). Both edges of the gap belong to the minority spin. The least direct gap within one spin lies at the zone-boundary point k = (0.5, 0.5, 0.5). Here k is in the reciprocal axes of the conventional cell.", "Without a U, the gap in r²SCAN of a compound with moments on an open d shell can be several times too narrow."]}, "run_times": {"relaxation_and_ground_state": ["The learned potential PET-MAD, first guess at the structure, which DFT may not use (15 atoms): 18 s on 4 vCPUs (Intel Xeon).", "r²SCAN single point, 6 runs (15 atoms, spin-polarised): from 8 s (6×6×6 k-mesh, light settings) to 40 s (8×8×8 k-mesh) on 4 vCPUs, summing to 1.9 min.", "r²SCAN single point (30 atoms, 108 k-points, spin-polarised, light settings): 42 s on 16 vCPUs (Intel Xeon).", "r²SCAN relaxation (15 atoms, 6×6×6 k-mesh, spin-polarised, 4 steps): 20 s on 16 vCPUs (Intel Xeon).", "r²SCAN single point, 5 runs (15 atoms): from 3 s (5×5×5 k-mesh, light settings) to 12 s (5×5×5 k-mesh, spin-polarised, light settings) on 4 vCPUs, summing to 41 s.", "r²SCAN single point, 4 runs (30 atoms, spin-polarised): from 7 s to 11 s (both of those: 96 k-points) on 16 vCPUs, summing to 37 s.", "r²SCAN relaxation, 2 runs (spin-polarised, 8 steps): 17 s (15 atoms, 5×5×5 k-mesh) and 21 s (30 atoms, 64 k-points) on 16 vCPUs (Intel Xeon).", "r²SCAN single point with band energies, 2 runs (15 atoms, 200 k-points, spin-polarised): 8 s (bands at 17 k-points) and 16 s (bands at 60 k-points) on 16 vCPUs (Intel Xeon).", "Together these used 55 vCPU-minutes."]}}